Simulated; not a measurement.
{"formula": "Ni2TiGa", "space_group": "P6_3/mmc", "property": "relaxed structure and formation energy", "method": {"name": "r²SCAN", "program": "dft", "known_error": "On alloys and other crystals with few anions or none in our tests, it missed measured formation enthalpies by 0.05 eV per atom and volumes by 1.5% on average. Its competing phases and elements may have used any of our builds. Put on one zero, their energies agreed within 0.13 meV per atom in nine of ten, but about one magnetic run in fifty ended in another state."}, "notes": ["A learned potential took the relaxation's first steps, and DFT finished it. No distortion of lower symmetry was looked for, except any that an order of spins or orbitals brings, so the crystal may be unstable against one.", "The hull is built from a list of measured and predicted phases of these elements, in the same method. Most of those were relaxed by a learned potential and then loosely by DFT, which in a few left the potential's cell as it was.", "In our tests the cohesive energies of 22 transition metals missed by 0.4 eV per atom on average, and a compound carries its elements' errors in proportion.", "The states at the Fermi level are averaged over about 0.1 eV."], "values": {"formation_energy_eV_per_atom": -0.521, "energy_above_hull_meV_per_atom": 34, "cohesive_energy_eV_per_atom": 4.73, "band_gap_eV": 0.0, "states_at_fermi_level_per_eV_per_atom": 0.64, "unenhanced_sommerfeld_coefficient_mJ_per_K2_per_mol_of_atoms": 1.5, "density_g_per_cm3": 7.5, "volume_Å3_per_atom": 13.01, "magnetic_order": "none", "dimensions_of_bonding": 3, "is_polar": false, "nearest_neighbours_Å": {"Ni–Ga": 2.39, "Ni–Ti": 2.56}, "neighbours": {"Ni": "3 Ga at 2.39 Å, 4 Ni (1 at 2.48 and 3 at 2.65 Å) and 4 Ti (1 at 2.56 and 3 at 2.61 Å)", "Ti": "8 Ni (2 at 2.56 and 6 at 2.61 Å) and 6 Ga at 2.98 Å", "Ga": "6 Ni at 2.39 Å and 6 Ti at 2.98 Å"}, "shortest_distances_of_other_pairs_Å": {"Ga–Ga": 3.8, "Ti–Ti": 3.98}, "lowest_mixture_of_other_formulas": [{"formula": "TiNi3Ga2", "space_group": "P-3m1", "share_of_atoms": 0.375, "formation_energy_eV_per_atom": -0.481, "structure_is_from": "Alexandria"}, {"formula": "TiNiGa", "space_group": "P-62m", "share_of_atoms": 0.375, "formation_energy_eV_per_atom": -0.58, "structure_is_from": "the Materials Project"}, {"formula": "TiNi3", "space_group": "P6_3/mmc", "share_of_atoms": 0.25, "formation_energy_eV_per_atom": -0.465, "structure_is_from": "the Materials Project"}], "energy_above_that_mixture_meV_per_atom": -6}, "measured": ["Measured on Ni2TiGa (Fm-3m): formation enthalpy -170 kJ/mol, or -0.4405 eV/atom (298 K, direct reaction calorimetry).", "Measured on TiGaNi2 (Fm-3m): volume 12.71 Å³/atom (diffraction)."], "structure": {"cell": {"a": 3.975, "c": 7.606}, "sites": [["Ni", "4f", "1/3", "2/3", 0.5869], ["Ti", "2c", "1/3", "2/3", 0.25], ["Ga", "2a", 0, 0, 0]], "relaxed_in": "r²SCAN", "before_relaxation": {"source": "a calculated one from the Alexandria database", "space_group": "P6_3/mmc", "cell": {"a": 4.028, "c": 7.63}, "sites": [["Ni", "4f", "1/3", "2/3", 0.5873], ["Ti", "2c", "1/3", "2/3", 0.25], ["Ga", "2a", 0, 0, 0]]}}, "notes_on_the_results": {"notes": ["The formation energy is relative to ferromagnetic fcc Ni, ω-Ti (lower in r²SCAN than its usual form) and α-Ga.", "The crystal lies 34 meV per atom above another structure of this formula, a measured one (COD 1522461) in space group Fm-3m. That structure has a formation energy of −0.555 eV per atom and 12.4 Å³ per atom, and is listed with 4 atoms in its primitive cell. On its own mesh of k-points, that structure's gap is zero in r²SCAN.", "No lower state came from starting with parallel or opposed spins."]}, "run_times": {"relaxation_and_ground_state": ["The learned potential PET-OMat, first guess at the structure, which DFT may not use (8 atoms): 9 s on 4 vCPUs (AMD EPYC).", "r²SCAN single point, 9 runs (8 atoms): from 8 s (108 k-points, spin-polarised) to 18 s (405 k-points, spin-polarised, light settings) on 4 vCPUs, summing to 1.8 min.", "r²SCAN single point, 3 runs (16 atoms, spin-polarised, light settings): from 10 s (243 k-points) to 16 s (250 k-points) on 16 vCPUs (AMD EPYC), summing to 39 s.", "r²SCAN relaxation (8 atoms, 500 k-points, 6 steps): 35 s on 4 vCPUs (Intel Xeon).", "r²SCAN single point with band energies (8 atoms, 500 k-points, bands at 189 k-points): 17 s on 4 vCPUs (Intel Xeon).", "Together these used 22 vCPU-minutes."]}}